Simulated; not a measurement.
{"material": "amorphous Ni₆₃W₂₀B₁₇", "nominal_atomic_percent": {"B": 17.0, "Ni": 63.0, "W": 20.0}, "how_its_cells_were_made": "The learned potential PET-MAD-S 1.6 cooled 6 melts of about 100 atoms (starting temperature 3700 to 4200 K) at 100 to 110 K/ps, with its pressure corrected to DFT's, to 45% of their starting temperature, and then to 300 K in a few ps. VASP, in r²SCAN at one k-point, without spin, then relaxed each glass's atoms and volume at 0 K. So fast a quench leaves more disorder than a real glass has, and the composition may really crystallise or unmix.", "cell": "Number 2 of 6. One cell's values scatter about the glass's.", "atoms_in_the_cell": {"B": 18, "Ni": 64, "W": 20}, "structure": {"method": "A learned potential's quench, relaxed in r²SCAN by VASP.", "cubic_cell_side_angstrom": 10.303, "positions_angstrom": {"B": [[6.39, 5.11, 5.03], [8.72, 5.03, 3.25], [9.9, 0.17, 0.88], [6.06, 10.0, 8.02], [0.93, 2.08, 7.7], [5.35, 7.94, 9.01], [1.52, 1.55, 3.38], [0.92, 4.85, 2.5], [0.1, 6.14, 6.38], [7.34, 5.84, 0.35], [1.67, 2.39, 0.42], [7.24, 8.78, 5.3], [1.9, 8.26, 0.64], [1.85, 5.53, 9.8], [4.54, 0.01, 6.6], [4.02, 9.79, 2.82], [3.83, 4.39, 2.4], [8.48, 3.26, 7.19]], "Ni": [[8.4, 4.91, 5.23], [3.37, 1.15, 5.36], [8.39, 1.29, 0.06], [2.11, 5.66, 5.94], [5.58, 8.44, 2.63], [1.9, 7.48, 7.63], [2.99, 8.22, 2.19], [7.09, 3.73, 3.68], [0.71, 5.37, 8.21], [9.41, 1.31, 7.46], [5.24, 5.88, 8.89], [8.13, 9.54, 7.79], [4.91, 9.47, 4.81], [0.62, 4.26, 0.6], [9.48, 9.27, 9.65], [8.32, 7.58, 0.77], [2.52, 5.36, 3.54], [9.77, 6.11, 1.97], [0.53, 9.74, 7.47], [6.28, 2.47, 0.24], [0.17, 5.66, 4.36], [9.83, 7.59, 7.84], [10.24, 2.07, 1.42], [3.32, 7.15, 9.76], [0.06, 8.61, 1.48], [2.74, 9.28, 6.25], [4.26, 6.32, 1.87], [5.01, 1.93, 6.88], [7.91, 1.75, 2.53], [3.72, 1.98, 0.53], [1.04, 7.55, 3.29], [0.61, 1.11, 9.54], [4.11, 3.36, 4.49], [0.64, 7.19, 9.87], [6.78, 9.51, 9.88], [1.85, 3.29, 9.03], [8.43, 7.3, 5.98], [2.19, 9.79, 3.91], [6.64, 0.25, 6.16], [7.23, 10.08, 3.83], [6.17, 8.33, 6.98], [4.1, 9.11, 8.16], [4.87, 5.41, 3.92], [9.52, 3.22, 9.02], [1.85, 3.21, 4.59], [8.83, 5.35, 7.49], [2.11, 3.16, 2.2], [5.28, 3.08, 2.3], [6.68, 3.51, 6.28], [2.72, 3.12, 6.79], [5.91, 7.33, 0.51], [4.56, 4.6, 6.45], [3.3, 4.47, 0.39], [1.88, 9.3, 9.33], [6.14, 7.22, 4.77], [9.03, 9.73, 5.61], [6.55, 5.9, 6.86], [1.86, 6.25, 1.36], [5.0, 0.84, 9.21], [3.04, 5.23, 8.22], [9.19, 5.61, 9.86], [5.69, 4.76, 0.71], [3.63, 1.41, 2.97], [8.1, 9.71, 1.66]], "W": [[0.19, 3.69, 6.35], [7.57, 7.25, 8.77], [0.64, 8.17, 5.5], [5.78, 1.7, 4.33], [0.87, 1.03, 5.57], [7.16, 4.3, 8.87], [4.19, 9.33, 0.4], [2.77, 0.97, 8.01], [4.17, 6.97, 6.84], [9.9, 3.2, 3.59], [7.15, 1.73, 8.28], [8.68, 7.93, 3.53], [3.49, 7.49, 4.41], [1.92, 0.24, 1.46], [5.82, 0.56, 1.69], [4.58, 3.35, 8.81], [9.93, 0.21, 3.3], [8.28, 3.89, 1.22], [6.96, 6.15, 2.59], [8.38, 1.93, 5.21]]}}, "density": {"method": "The volume that VASP's r²SCAN gave after the learned potential's quench.", "known_error": "Against 31 measured amorphous metals it was 3% high on average, and its root-mean-square error in a change was 9%.", "g_per_cm3": 11.6}, "resistivity": {"method": "Calculated by the Kubo–Greenwood formula, in r²SCAN without spin, by our plane-wave PAW DFT code, at 500 eV on a shifted 3×3×3 mesh. The formula's delta function is broadened to a half-width of 0.1 eV at 1/e of its height. The conductivity is averaged over the axes. The structure is VASP's relaxed one, with no thermal motion, so the temperature enters only by the Fermi function. Spin–orbit coupling, localisation beyond the cell, and a real sample's impurities, voids and surfaces are left out.", "known_error": "It narrowly missed our bar on 93 measured amorphous metals with under 40% of Mn, Fe and Co. It was about 10% low on average, and the root-mean-square error of the logarithm was 26% (32% among films), against 53% for one constant. By a split made afterwards, the 71 that are based on transition metals give 21% against 28%, with 83% of clearly different pairs in the right order, where our bar is 85%. All ten that measure over 300 µΩ cm came out at 0.4 to 0.7 of that. Only one of the 93 held nitrogen, and none was a boride or phosphide of an early transition metal.", "at_300_k_microohm_cm": 144.0, "at_other_broadenings_microohm_cm": {"0.05 eV": 149.0, "0.2 eV": 138.0, "0.4 eV": 137.0}, "notes_on_the_results": {"cautions": ["Among the checked alloys that were calculated at 100 to 200 µΩ cm, one constant did as well as this method (22%), so a small difference from another such alloy may not be real."]}}, "density_of_states": {"method": "Our sums over the same levels, in r²SCAN without spin, by our plane-wave PAW DFT code, each broadened by exp(−x²/s²) with s = 0.15 eV, and counting both spins.", "known_error": "It wasn't checked against measurements. A measured Sommerfeld coefficient is larger than the bare one, by the electrons' coupling to vibrations and spins.", "at_the_fermi_level_per_ev_and_atom": 0.75}, "run_times": ["r²SCAN ground state and Kubo–Greenwood sums in our DFT code (102 atoms): 168 s on 16 vCPUs (AMD EPYC)."]}